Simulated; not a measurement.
{"formula": "Cs2Sn2Se2S", "space_group": "C2/m", "property": "effective masses", "method": {"name": "r²SCAN+rVV10 without spin–orbit coupling or phonons, as the bare bands' conductivity masses, averaged over each edge's carriers at 300 K", "program": "The DFT code and BoltzTraP2 26.3.1", "known_error": "In our tests against HSE06 with spin–orbit coupling, r²SCAN's mean masses were 8% off for the electrons of 12 semiconductors and 13% off for the holes of nine, which were mostly too light."}, "notes": ["A carrier's mass is the harmonic mean over directions.", "The distance to the next band is the least at one k-point, among the states within 0.1 eV of the edge.", "Coordinates of k are in the reciprocal axes of the conventional cell."], "caution": "The crystal's structure or ground state is in some doubt; see the notes after the results.", "structure": {"cell": {"a": 13.968, "b": 4.073, "c": 10.198, "beta": 124.18}, "sites": [["Cs", "4i", 0.457, 0, 0.686], ["Sn", "4i", 0.2153, 0, 0.1093], ["Se", "4i", 0.1978, 0, 0.6748], ["S", "2a", 0, 0, 0]], "relaxed_in": "r²SCAN+rVV10", "starting_structure": "a calculated one from the Alexandria database"}, "values": {"electron_mass_mₑ": 1.7, "electron_masses_by_direction_mₑ": {"along b": 1.4, "at 15° from a": 1.4, "at 15° from the normal to the ab plane": 2.7}, "electron_density_of_states_mass_mₑ": 2.5, "effective_density_of_conduction_states_at_300_K_per_cm3": 9.9e+19, "conduction_bottom_at": "zone-boundary point k = (0.5, 0.5, −0.5)", "distance_to_the_next_conduction_band_eV": 1.05, "hole_mass_mₑ": 0.45, "hole_masses_by_direction_mₑ": {"at 2° from a": 0.3, "along b": 0.39, "at 2° from the normal to the ab plane": 1.1}, "hole_density_of_states_mass_mₑ": 0.8, "effective_density_of_valence_states_at_300_K_per_cm3": 1.8e+19, "valence_top_at": "near k = (0, 0.1, 0)", "distance_to_the_next_valence_band_eV": 1.41}, "ground_state": {"method": "r²SCAN+rVV10", "program": "dft", "energy_above_hull_meV_per_atom": 38, "magnetic_order": "none"}, "notes_on_the_results": {"notes": ["The remaining notes are on the crystal's structure and ground state.", "At its size, the gap in r²SCAN+rVV10 is typically 20 to 40% too narrow, by our tests, and can be under half the real one."]}, "run_times": {"this_property": ["r²SCAN+rVV10 single point with band energies, 5 runs (7 atoms, 108 k-points): from 8 s (bands at 261 k-points) to 16 s (bands at 290 k-points) on 16 vCPUs (Intel Xeon), summing to 64 s.", "r²SCAN+rVV10 single point with band energies (7 atoms, 108 k-points, bands at 1 k-point): 9 s on 4 vCPUs (AMD EPYC).", "BoltzTraP2, band interpolation and Boltzmann transport (7 atoms, 3 bands, 584 irreducible k-points): 6 s on 4 vCPUs (AMD EPYC).", "Together these used 18 vCPU-minutes."]}}